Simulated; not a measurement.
{"formula": "NbCo3Ga2", "space_group": "P4/mmm", "property": "electric field gradients and quadrupole couplings", "method": {"name": "r²SCAN", "program": "dft", "known_error": "In our tests on 74 crystals, none a known magnet or with a U, 83 quadrupole couplings lay typically 10% from the measured ones, but small ones can be far off, and in four salts with nearly degenerate d orbitals Fe's Mössbauer splittings were mostly 1.6 to 3 times too large."}, "notes": ["The gradients are for atoms at rest. Vzz is the tensor's principal value of largest size. A coupling is the size of eQVzz/h, for the isotope's tabulated quadrupole moment Q (Stone, IAEA, INDC(NDS)-0833, 2021). A site's number counts its element's sites in the structure's order.", "The gradients are those of the magnetic state, whose order, uneven filling of the orbitals or slight distortion can give a site a gradient or an asymmetry that the structure's symmetry forbids. Where it makes a site's atoms differ, the largest is given. An NQR line leaves out the hyperfine field of that order, which would split it.", "The remaining notes are on the crystal's structure and ground state.", "r²SCAN puts the magnetic metals Cr, Fe and Co too low in energy beside many of their compounds, so one that has been made can seem unstable, most of all where that element is among its competing phases.", "r²SCAN can give a metal moments that are too large, or that the real one lacks, and can choose the wrong order."], "caution": "Some of these results are doubtful; see the notes after them.", "structure": {"cell": {"a": 2.852, "c": 9.355}, "sites": [["Nb", "1a", 0, 0, 0], ["Co", "1d", 0.5, 0.5, 0.5], ["Co", "2h", 0.5, 0.5, 0.1877], ["Ga", "2g", 0, 0, 0.3431]], "relaxed_in": "r²SCAN", "starting_structure": "a guess, made by putting other elements into a known structure and scaling its cell"}, "values": {"sites": {"Nb": {"Vzz_1e21_V_per_m2": 2.45, "asymmetry": 0.0, "isotope": "93Nb", "quadrupole_coupling_size_MHz": 19.0, "highest_NQR_line_MHz": 3.16}, "Co1": {"Vzz_1e21_V_per_m2": -1.1, "asymmetry": 0.0, "isotope": "59Co", "quadrupole_coupling_size_MHz": 11.2, "highest_NQR_line_MHz": 2.39}, "Co2": {"Vzz_1e21_V_per_m2": null}, "Ga": {"Vzz_1e21_V_per_m2": -1.86, "asymmetry": 0.0, "Vzz_axis": "along c", "isotope": "69Ga", "quadrupole_coupling_size_MHz": 7.68, "highest_NQR_line_MHz": 3.84}}}, "ground_state": {"method": "r²SCAN", "program": "dft", "energy_above_hull_meV_per_atom": 114, "magnetic_order": "antiferromagnetic"}, "notes_on_the_results": {"notes": ["In 10²¹ V/m², Vzz comes out as −0.19 (asymmetry 0.00) at Co2. That isn't given as a value, since it changes much with the k-points.", "By Löwdin's projections, Ga's p orbital along the axis of Vzz holds 0.91 electrons, and the two across it 0.82 each on average. These counts move charge from anions to cations, so they compare only between sites with like neighbours, and to about 0.03 electron. In our tests an imbalance of under 0.2 electron followed the gradient poorly.", "At Nb and Co1, a coarser mesh of k-points may change the gradient by up to a quarter, or by 0.04 × 10²¹ V/m² where it is small."]}, "run_times": {"this_property": ["r²SCAN single point with electric field gradients, 2 runs (12 atoms, spin-polarised): 22 s (576 k-points) and 39 s (1,600 k-points) on 16 vCPUs (AMD EPYC).", "r²SCAN single point (12 atoms, 576 k-points, spin-polarised): 29 s on 16 vCPUs (AMD EPYC).", "Together these used 24 vCPU-minutes."]}}